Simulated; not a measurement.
{"fragment": "Ti(CH3CH(CH3)O)4", "formula": "TiC12H28O4", "face": "TiN(100)", "about": "Part of a network of reactions for the thermal atomic layer deposition of TiN on itself. The slab was cut from the crystal at rev-vdW-DF2's lattice (a = 4.230 Å), and is 6.4 Å thick, with its lowest 50% of atoms held and N and Ti outermost. In rev-vdW-DF2 it had the lowest surface energy of 6 endings with the film's own formula, of 6 low-index faces that aren't polar, each in its smallest cell. In rev-vdW-DF2's tests of this slab with Cl, CO and an adatom, a finer k-mesh than the energies' moved an energy of adsorption by up to 0.03 eV (1.4%), a wider cell (where the site was the same) by 0.010 eV (0.5%), and more held layers by 0.12 eV (6.2%), where the percentages are of those energies' mean size. Its low work function can bring the program's warning of density in the vacuum, but 7.5 Å more vacuum moved the energies of NH₃, NH₂ and Br by under 0.001 eV (0.1% of their binding). Vibrations are taken on a rigid slab, so by the reduced mass the stretch of a bond to one of its N, other than H's, can be a quarter or more too low.", "method": "Plane-wave PAW DFT. rev-vdW-DF2 made the structures and vibrations, from starts that learned potentials proposed, and r²SCAN+rVV10, optB88-vdW and RPBE are single points on those structures. optB88-vdW is close kin to rev-vdW-DF2, so their agreement shows little, and RPBE has no dispersion, so it binds large fragments too weakly. A star marks what is adsorbed. Each fragment is alone in its cell on a clean face, where a film that grows is crowded and rough. Energies are electronic, with no zero-point energy unless they say so. The slab is Ti60N60, with its lowest 60 atoms held, in a cell of 1.34 nm² by 25 Å, with a dipole correction. Its k-mesh is 2×2 shifted for structures and 2×2 shifted for energies, which are extrapolated from a Gaussian smearing of 0.2 eV. Each energy had a search for lower electronic states. rev-vdW-DF2's also tested for a magnet, and the other methods have spin only where it found one. Free molecules and solids were relaxed in rev-vdW-DF2 too, in cells and meshes of their own, and each method has one cutoff for them and the slab. Atoms count as bonded within 1.22 times the sum of their covalent radii plus 0.1 Å, and hollows of different stacking aren't told apart. Wavenumbers are with the slab held still, so by the reduced mass the stretch of a bond to one of its atoms is too low, by up to about half where that atom is much the lighter.", "search": "The learned potential PET-MAD relaxed 112 starts, which were made by bringing the free molecule down onto the face, and as that could put its centre on the slab, 72 more that were docked. It then tried 96 changes to the lowest. Another learned potential relaxed 144 more starts. DFT relaxed 3 of the proposed structures.", "known_errors": ["Against 9 binding energies of H, O and small molecules on Ru, Rh and Ir, derived from measurements, the mean absolute error was 0.33 eV (29% of the mean size) in rev-vdW-DF2, 0.49 (43%) in r²SCAN+rVV10, 0.33 (29%) in optB88-vdW and 0.29 (25%) in RPBE. In rev-vdW-DF2, all of them were too strong. RPBE's error is mostly that of NH₃ and two alkanes, which it binds too weakly or not at all. In rev-vdW-DF2, 7 differences between them of over 0.2 eV (0.61 on average) were 25% off, and 100% had the right sign. So rev-vdW-DF2 missed our pass mark (0.2 eV and 25%, with differences under 50% off and 85% right in sign). Trends between faces are barely tested. No measured case had a halogen, a precursor or a large ligand, or was on Mo or a compound.", "In all 26 whole reactions that were checked against tabulated enthalpies (of metal halides, carbonyls and RuO₄), all four methods put the way from the gaseous precursor to the film too far uphill, by a mean 1.6 to 1.9 eV a molecule (47% to 57% of the mean size). Their spread doesn't show this error, and how it's shared among the steps is unknown.", "A random 75 early fragments were searched again, about three times as hard and from another seed. In rev-vdW-DF2 that found a state over 0.1 eV lower (3% of a mean formation energy) in 6 of them, by at most 0.8 eV. The larger ones among them had had about 50 to 65 starts on PET-MAD, where later ones have 112."], "adsorption_energy_eV": {"reaction": "Ti(CH3CH(CH3)O)4(g) → Ti(CH3CH(CH3)O)4*", "rev-vdW-DF2": -3.91, "r²SCAN+rVV10": -4.61, "optB88-vdW": -4.37, "RPBE": -0.33, "range": "4.28 eV, 130% of their mean size (0.70 eV without RPBE)", "signs": "agree"}, "formation_energy_eV": {"reaction": "Ti(solid) + 12 CH4(g) + 4 H2O(g) → Ti(CH3CH(CH3)O)4* + 14 H2(g)", "rev-vdW-DF2": 0.33, "r²SCAN+rVV10": 0.47, "optB88-vdW": -0.58, "RPBE": 6.43, "range": "7.01 eV, 359% of their mean size (1.05 eV without RPBE)", "signs": "differ"}, "desorption": {"about": "Whole, by detailed balance with an ideal gas, assuming that every collision sticks with no barrier, on 15 sites a nm². It may react sooner. The adsorbate's atoms vibrate harmonically on a rigid slab, with imaginary modes and those under 50 cm⁻¹ raised to that, which understates the entropy of what is loosely bound.", "°C": [200, 300, 400], "rev-vdW-DF2_zero_point_change_on_adsorbing_eV": 0.01, "free_energy_of_adsorption_at_10_Pa_eV": {"rev-vdW-DF2": [-2.03, -1.64, -1.26], "r²SCAN+rVV10": [-2.73, -2.34, -1.95], "optB88-vdW": [-2.5, -2.11, -1.72]}, "log10_rate_constant_per_s": {"rev-vdW-DF2": [-18.0, -10.8, -5.8], "r²SCAN+rVV10": [-25.4, -16.9, -11.0], "optB88-vdW": [-22.9, -14.9, -9.3], "range": [7.4, 6.1, 5.2]}, "unbound_at_this_structure_or_too_weakly_bound_for_a_rate_in": ["RPBE"]}, "in_rev-vdW-DF2": {"bonded": "Ti to 1 N and 4 Ti; O to 1 Ti (×4)", "bonds_to_the_slab_Å": {"Ti1–N(s)": [1.91], "Ti1–Ti(s)": [2.92, 2.92, 2.92, 2.92], "O12–Ti(s)": [2.12], "O23–Ti(s)": [2.1], "O34–Ti(s)": [2.1], "O45–Ti(s)": [2.12]}, "own_bonds_Å": {"C2–C6": 1.53, "C6–C8": 1.53, "Ti1–O12": 2.01, "C6–O12": 1.42, "C13–C17": 1.53, "C17–C19": 1.53, "Ti1–O23": 2.01, "C17–O23": 1.42, "C24–C28": 1.53, "C28–C30": 1.53, "Ti1–O34": 2.01, "C28–O34": 1.43, "C35–C39": 1.53, "C39–C41": 1.53, "Ti1–O45": 2.01, "C39–O45": 1.42}, "bader_charge_e": -0.84, "bader_charges_e": {"Ti1": 1.89, "C2": 0.01, "C6": 0.54, "C8": 0.01, "O12": -1.17, "C13": 0.0, "C17": 0.54, "C19": 0.02, "O23": -1.17, "C24": 0.02, "C28": 0.54, "C30": 0.0, "O34": -1.17, "C35": 0.01, "C39": 0.54, "C41": 0.01, "O45": -1.17}, "work_function_eV": {"clean": 3.18, "with_it": 2.51}, "d_band_centre_of_the_bonded_atoms_when_clean_eV": 0.79, "largest_move_of_a_slab_atom_Å": 0.19, "wavenumbers_cm-1": "43 46 57 71 74 89 92 97 107 110 126 134 142 143 158 171 181 199 205 208 217 219 224 232 236 246 263 282 284 293 304 314 315 326 376 403 405 412 419 435 437 497 498 505 518 536 545 816 817 819 822 886 887 889 890 901 902 904 905 936 938 939 952 1091 1093 1103 1105 1106 1108 1109 1114 1141 1142 1147 1148 1292 1293 1300 1300 1306 1307 1312 1316 1326 1329 1332 1333 1340 1342 1347 1349 1412 1413 1420 1421 1427 1428 1430 1433 1437 1438 1441 1442 1455 1458 1463 1464 2821 2822 2838 2841 2888 2888 2923 2926 2930 2930 2935 2936 2968 2969 2990 2990 2993 2994 3002 3002 3013 3014 3015 3016 3017 3017 3028 3028", "poses_and_their_eV_above_it_on_the_structures_mesh": [["Ti to 1 N and 4 Ti; O to 1 Ti (×4)", 0.0], ["Ti to 1 N and 4 Ti; O to 1 Ti (×4)", 0.02]], "structure_Å": "Ti1 0.00 0.00 1.95; C2 0.64 2.03 4.48; H3 1.42 1.32 4.80; H4 -0.32 1.50 4.41; H5 0.54 2.79 5.27; C6 1.03 2.68 3.15; H7 0.26 3.43 2.88; C8 2.38 3.37 3.29; H9 3.16 2.65 3.60; H10 2.33 4.17 4.05; H11 2.68 3.82 2.33; O12 1.07 1.69 2.13; C13 3.95 -0.43 2.92; H14 4.59 -0.97 2.20; H15 4.54 -0.35 3.85; H16 3.74 0.59 2.54; C17 2.65 -1.19 3.17; H18 2.19 -0.75 4.08; C19 2.91 -2.67 3.42; H20 1.97 -3.21 3.61; H21 3.58 -2.81 4.29; H22 3.40 -3.12 2.54; O23 1.72 -1.03 2.10; C24 -2.92 2.68 3.41; H25 -3.41 3.13 2.52; H26 -1.98 3.22 3.60; H27 -3.59 2.82 4.27; C28 -2.66 1.20 3.16; H29 -2.20 0.77 4.08; C30 -3.96 0.43 2.91; H31 -4.60 0.98 2.19; H32 -3.74 -0.58 2.54; H33 -4.54 0.35 3.84; O34 -1.72 1.04 2.10; C35 -0.66 -2.02 4.48; H36 -0.58 -2.78 5.28; H37 0.31 -1.51 4.41; H38 -1.43 -1.29 4.79; C39 -1.06 -2.67 3.16; H40 -0.30 -3.44 2.89; C41 -2.42 -3.34 3.29; H42 -2.39 -4.14 4.05; H43 -3.18 -2.61 3.59; H44 -2.72 -3.79 2.33; O45 -1.07 -1.69 2.13; Ti(s) -1.87 1.13 0.01; Ti(s) 1.13 1.87 0.02; Ti(s) -1.13 -1.87 0.02; Ti(s) 1.88 -1.13 0.01; N(s) 0.00 0.00 0.04"}, "run_times": ["a search for a fragment's poses with the learned potential PET-MAD (165 atoms): 2,953 s on 16 vCPUs (AMD EPYC).", "relaxations with a learned potential, and not DFT (165 atoms): 83 s on one shared H100.", "rev-vdW-DF2 relaxation of a slab, 4 runs (120 to 165 atoms): 53 to 617 s each on 16 vCPUs (AMD EPYC, Intel Xeon).", "rev-vdW-DF2 single point on a slab, with a search for lower electronic states, 3 runs (120 to 165 atoms): 85 to 949 s each on 16 vCPUs (AMD EPYC, Intel Xeon).", "r²SCAN+rVV10 single point on a slab, with a search for lower electronic states, 2 runs (120 to 165 atoms): 297 to 520 s each on 16 vCPUs (Intel Xeon).", "optB88-vdW single point on a slab, with a search for lower electronic states, 2 runs (120 to 165 atoms): 63 to 69 s each on 16 vCPUs (AMD EPYC).", "RPBE single point on a slab, with a search for lower electronic states, 2 runs (120 to 165 atoms): 43 to 45 s each on 16 vCPUs (AMD EPYC, Intel Xeon).", "rev-vdW-DF2 force constants of an adsorbate by finite differences in the DFT code, 8 runs (165 atoms): 858 to 2,304 s each on 16 vCPUs (AMD EPYC, Intel Xeon)."]}